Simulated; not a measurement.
{"formula": "Zn3As2O6", "space_group": "Pbam", "property": "effective masses", "method": {"name": "r²SCAN without spin–orbit coupling or phonons, as the bare bands' conductivity masses, averaged over each edge's carriers at 300 K", "program": "The DFT code and BoltzTraP2 26.3.1", "known_error": "In our tests against HSE06 with spin–orbit coupling, r²SCAN's mean masses were 8% off for the electrons of 12 semiconductors and 13% off for the holes of nine, which were mostly too light."}, "notes": ["A carrier's mass is the harmonic mean over directions.", "The distance to the next band is the least at one k-point, among the states within 0.1 eV of the edge.", "The remaining notes are on the crystal's structure and ground state.", "The gap in r²SCAN is typically 20 to 30% too narrow, by our tests."], "values": {"electron_mass_mₑ": 1.6, "electron_masses_by_direction_mₑ": {"along a": 1.1, "along c": 1.9, "along b": 2.2}, "electron_density_of_states_mass_mₑ": 1.6, "effective_density_of_conduction_states_at_300_K_per_cm3": 5.3e+19, "conduction_bottom_at": "Γ", "distance_to_the_next_conduction_band_eV": 0.0, "hole_mass_mₑ": 2.4, "hole_masses_by_direction_mₑ": {"along a": 2.2, "along b": 2.4, "along c": 2.4}, "hole_density_of_states_mass_mₑ": 2.1, "effective_density_of_valence_states_at_300_K_per_cm3": 7.9e+19, "valence_top_at": "Γ", "distance_to_the_next_valence_band_eV": 0.0}, "structure": {"cell": {"a": 6.139, "b": 14.375, "c": 7.818}, "sites": [["Zn", "4e", 0, 0, 0.1852], ["Zn", "8i", 0.067, 0.2217, 0.2844], ["As", "4g", 0.0885, 0.6254, 0], ["As", "4h", 0.2268, 0.4017, 0.5], ["O", "4g", 0.1657, 0.0614, 0], ["O", "4h", 0.164, 0.2812, 0.5], ["O", "8i", 0.0863, 0.8957, 0.3261], ["O", "8i", 0.1524, 0.6998, 0.1748]], "relaxed_in": "r²SCAN", "starting_structure": "a measured one from the Crystallography Open Database"}, "ground_state": {"method": "r²SCAN", "program": "dft", "energy_above_hull_meV_per_atom": 0, "magnetic_order": "none"}, "run_times": {"this_property": ["r²SCAN single point with band energies, 6 runs (44 atoms, 18 k-points): from 16 s (bands at 9 k-points) to 2.9 min (bands at 320 k-points) on 16 vCPUs (AMD EPYC), summing to 9.2 min.", "BoltzTraP2, band interpolation and Boltzmann transport (44 atoms, 10 bands, 338 irreducible k-points): 8 s on 4 vCPUs (Intel Xeon).", "Together these used 2.5 vCPU-hours."]}}